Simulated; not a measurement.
{"formula": "Mg3ZnO4", "space_group": "Pmmm", "property": "Seebeck coefficient against doping and temperature", "of": {"carriers": "holes"}, "method": {"name": "Boltzmann equation at a constant relaxation time, on HSE06's bands with spin–orbit coupling, as our own script fitted them to its levels and r²SCAN's", "program": "The DFT code and BoltzTraP2 26.3.1", "known_error": "In our only tests with gaps over 1 eV in r²SCAN, on three oxides and TiCoSb, whose gaps reach 2.2 eV, it fell short of all 14 measured coefficients, typically by a third."}, "notes": ["BoltzTraP2 interpolated the bands from 400 k-points that symmetry leaves distinct, and misses further points near the edges by about 1 meV.", "Each mass is that of one parabolic band with as many holes and the same conductivity or Seebeck coefficient.", "The values without an axis are for grains of all orientations side by side.", "While one sign of carrier conducts, the coefficient depends on how the relaxation time changes with energy, and not on its length. The second set of values has scattering in proportion to the density of states, which in doped crystals missed measurements by more, nearly always falling short, and sometimes had the wrong sign.", "Doping only moves the Fermi level in the static crystal's bands, which is crude at 10²¹ per cm³. Phonon drag and polarons are left out, and whether the crystal can be so doped or so heated isn't calculated.", "The remaining notes are on the crystal's structure and ground state.", "The gap in r²SCAN is typically 20 to 30% too narrow, by our tests."], "caution": "Some of these results are doubtful; see the notes after them.", "structure": {"cell": {"a": 2.988, "b": 4.219, "c": 5.968}, "sites": [["Mg", "1a", 0, 0, 0], ["Mg", "2t", 0.5, 0.5, 0.2501], ["Zn", "1c", 0, 0, 0.5], ["O", "1e", 0, 0.5, 0], ["O", "1g", 0, 0.5, 0.5], ["O", "2s", 0.5, 0, 0.2447]], "relaxed_in": "r²SCAN", "starting_structure": "a calculated one from the Alexandria database"}, "values": {"net_doping_per_cm3": [1e+18, 1e+19, 1e+20, 1e+21], "seebeck_coefficient_microvolt_per_K": {"300 K": [630, 432, 241, 91], "600 K": [732, 534, 339, 162], "900 K": [793, 594, 397, 210]}, "seebeck_coefficient_with_scattering_by_density_of_states_microvolt_per_K": {"300 K": [567, 370, 182, 58], "600 K": [668, 470, 276, 108], "900 K": [727, 529, 332, 150]}, "seebeck_coefficient_by_axis_microvolt_per_K": {"a": {"300 K": [603, 405, 212, 60], "600 K": [699, 501, 306, 143], "900 K": [787, 589, 394, 224]}, "b": {"300 K": [636, 438, 247, 98], "600 K": [743, 545, 349, 171], "900 K": [798, 599, 402, 212]}, "c": {"300 K": [631, 434, 242, 86], "600 K": [720, 522, 325, 140], "900 K": [779, 581, 384, 199]}}, "conductivity_over_relaxation_time_1e18_per_ohm_m_s": {"300 K": [0.017, 0.17, 1.7, 15], "600 K": [0.015, 0.15, 1.5, 14], "900 K": [0.014, 0.14, 1.4, 13]}, "conductivity_over_relaxation_time_by_axis_1e18_per_ohm_m_s": {"a": {"300 K": [0.008, 0.08, 0.75, 4.5], "600 K": [0.0055, 0.055, 0.53, 4.1], "900 K": [0.0046, 0.046, 0.45, 4.1]}, "b": {"300 K": [0.031, 0.31, 3.1, 29], "600 K": [0.03, 0.3, 3.0, 29], "900 K": [0.029, 0.29, 2.9, 28]}, "c": {"300 K": [0.011, 0.11, 1.1, 10], "600 K": [0.0099, 0.099, 0.98, 8.8], "900 K": [0.0085, 0.085, 0.84, 7.7]}}, "fermi_level_below_the_valence_band_top_eV": {"300 K": [-0.12, -0.06, 0.0, 0.11], "600 K": [-0.31, -0.19, -0.07, 0.09], "900 K": [-0.52, -0.34, -0.16, 0.05]}, "conductivity_mass_in_electron_masses": {"300 K": [1.7, 1.7, 1.7, 1.9], "600 K": [1.9, 1.9, 1.9, 2.0], "900 K": [2.0, 2.0, 2.0, 2.1]}, "seebeck_mass_in_electron_masses": {"300 K": [2.9, 2.9, 2.9, 3.2], "600 K": [3.2, 3.2, 3.2, 3.4], "900 K": [3.4, 3.4, 3.4, 3.5]}, "highest_power_factor_over_relaxation_time_1e10_W_per_m_K2_s": {"300 K": 13, "600 K": 37, "900 K": 59}, "doping_at_that_power_factor_per_cm3": {"300 K": 5e+20, "600 K": 1e+21, "900 K": 1e+21}, "seebeck_coefficient_at_that_power_factor_microvolt_per_K": {"300 K": 128, "600 K": 162, "900 K": 210}, "gap_of_these_bands_eV": 4.88}, "ground_state": {"method": "r²SCAN", "program": "dft", "energy_above_hull_meV_per_atom": 23, "magnetic_order": "none"}, "notes_on_the_results": {"notes": ["The bands are r²SCAN's, corrected by a fit to HSE06's own levels at 61 k-points. Near the edges the fit misses a point that is left out of it by about 1 meV, on average.", "The bands have a gap of 4.88 eV, against a gap of 3.76 eV in r²SCAN with spin–orbit coupling.", "Within 0.3 eV of their top, the valence bands have maxima at a point near k = (0.17, 0.5, 0.5) (2 valleys) and at the zone-boundary point k = (0, 0, 0.5) (one valley, 0.26 eV lower). Here k is in the reciprocal axes of the conventional cell. Valleys with a barrier of under 15 meV between them count as one.", "The highest power factor is sought among the dopings of 10¹⁷ to 10²¹ per cm³ that give the coefficient the carriers' own sign, and leave the Fermi level within 0.5 eV of the gap. At 600 and 900 K it is still rising at one of those limits."]}, "run_times": {"this_property": ["r²SCAN+SOC single point with band energies, 4 runs (8 atoms, 120 k-points): from 5 s (bands at 71 k-points) to 9 s (bands at 130 k-points) on 16 vCPUs (AMD EPYC), summing to 32 s.", "r²SCAN+SOC single point with band energies, 2 runs (8 atoms, 120 k-points): 12 s (bands at 32 k-points) and 13 s (bands at 28 k-points) on 4 vCPUs (AMD EPYC).", "Gaussian-process model of a hybrid's correction to the bands, 3 runs: 1 to 3 s each on 4 vCPUs (AMD EPYC), summing to 6 s.", "HSE06+SOC single point with band energies, 2 runs (8 atoms, 108 k-points, light settings): 31 s (bands at 18 k-points) and 31 s (bands at 15 k-points) on 16 vCPUs (AMD EPYC).", "BoltzTraP2, band interpolation and Boltzmann transport (8 atoms, 5 bands, 400 irreducible k-points): 10 s on 4 vCPUs (AMD EPYC).", "BoltzTraP2, band interpolation and search for valleys (8 atoms, 5 bands, 400 irreducible k-points): 7 s on 4 vCPUs (AMD EPYC).", "Together these used 28 vCPU-minutes."]}}